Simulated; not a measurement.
{"formula": "TiC", "space_group": "Fm-3m", "property": "dilute substitutional solute", "of": {"solute": "Si"}, "method": {"name": "r²SCAN supercell, relaxed in a fixed cell and corrected for its strain", "program": "dft", "known_error": "In pure non-magnetic metals, plain r²SCAN missed 22 measured heats of solution by 0.13 eV on average and up to 0.5, 32 changes of volume by 0.6 Å³ and up to 3.8, with transition metals' the worst, and 18 bindings with a vacancy by 0.07 eV and up to 0.2, and all three heats at saturation were 0.3 to 0.7 eV too high; no compound was checked."}, "notes": ["One atom of Si took the place of one of Ti or C in a supercell of 72 atoms that repeats every 9.7 Å, and the atoms were relaxed in the fixed cell. Each of two unlike sites was calculated.", "No site between the atoms was calculated. Each relaxation kept its starting symmetry, so a lower form with less would have been missed. Zero-point motion and the entropy of vibrations are left out."], "values": {"replaces": "Ti", "heat_of_solution_from_its_element_eV": 2.49, "chemical_potential_of_the_replaced_atom_for_that_heat_from_its_element_eV": -1.96, "heat_of_solution_at_saturation_eV": 3.09, "change_of_volume_Å3_per_solute_atom": -3.2, "strongest_binding_with_a_neighbouring_vacancy_that_is_not_rare_at_that_chemical_potential_eV": 0.72, "that_vacancy_is_of": "C"}, "structure": {"cell": {"a": 4.328}, "sites": [["Ti", "4a", 0, 0, 0], ["C", "4b", 0.5, 0.5, 0.5]], "relaxed_in": "r²SCAN", "starting_structure": "a measured one from the Crystallography Open Database"}, "ground_state": {"method": "r²SCAN", "program": "dft", "energy_above_hull_meV_per_atom": 0, "magnetic_order": "none"}, "notes_on_the_results": {"notes": ["Its heat of solution on Ti is 2.49 eV, counted from Si (space group Fd-3m). That is for the growth of the host that favours the solute most, with a chemical potential, counted from the element at 0 K, of −1.96 eV for Ti, in equilibrium with elemental C. It would be 2.53 eV on C, in the growth that favours each. So those differences aren't site preferences. In a growth in which the host is poorest in Ti, the Si prefers the site of Ti to that of C by 0.97 eV. In a growth in which the host is poorest in C, the Si prefers the site of C to that of Ti by 0.90 eV. At saturation the heat on Ti is 3.09 eV, with chemical potentials, counted from the elements at 0 K, of −0.14 eV for Si and −1.50 eV for Ti, in equilibrium with solid SiC from the Materials Project. The higher that is, the less dissolves.", "Relaxing moves the nearest atoms: 6 C by 0.06 Å inwards on average. By the cell's stress and the host's bulk modulus, each atom of Si would shrink the crystal by 3.2 Å³, or 31% of a mean atom's volume. No moment was put on the solute.", "Its binding energy with a vacancy of C at 2.16 Å is 0.72 eV, so they attract. There the Si, which is on Ti, moves 0.19 Å away from the empty site. With other neighbours it is 0.23 eV for Ti at 3.06 Å. Each is counted from the solute and the vacancy in cells of their own, with every cell corrected for its strain. A lone vacancy takes 0.71 eV on C and 7.42 eV on Ti, in the growth for which the heat of solution is given. A kind that takes over 0.3 eV more than the cheapest is rare, and its binding doesn't count."]}, "run_times": {"this_property": ["Choice of a supercell: 4 s on 16 vCPUs (Intel Xeon).", "r²SCAN single point, 3 runs (2 atoms, 7,776 k-points): 40 to 48 s each on 4 vCPUs, summing to 2.3 min.", "r²SCAN single point, 12 runs: from 24 s (72 atoms, 3×3×3 k-mesh, spin-polarised) to 7.3 min (71 atoms, 6×6×6 k-mesh) on 16 vCPUs (AMD EPYC), summing to 22 min.", "r²SCAN relaxation in a fixed cell, 12 runs (3×3×3 k-mesh): from 16 s (72 atoms, 4 steps) to 95 s (71 atoms, 6 steps) on 16 vCPUs (AMD EPYC), summing to 8.0 min.", "Together these used 8.1 vCPU-hours.", "Its runs, timed or not, include those on the perfect crystal, but not any shared ones behind its elements' energies and its competing phases."]}}